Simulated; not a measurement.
{"formula": "Sn5As4P", "space_group": "I4/mmm", "property": "relaxed structure and formation energy", "method": {"name": "r²SCAN", "program": "dft", "known_error": "On compounds other than oxides and halides in our tests, it missed measured formation enthalpies by 0.06 eV per atom and volumes by 1.6% on average. Its competing phases and elements may have used any of our builds. Put on one zero, their energies agreed within 0.13 meV per atom in nine of ten, but about one magnetic run in fifty ended in another state."}, "notes": ["A learned potential took the relaxation's first steps, and DFT finished it. No distortion of lower symmetry was looked for, except any that an order of spins or orbitals brings, so the crystal may be unstable against one.", "The values with spin–orbit coupling rest on a further run, with no atom moved. All the others leave it out.", "The hull is built from a list of measured and predicted phases of these elements, in the same method. Most of those were relaxed by a learned potential and then loosely by DFT, which in a few left the potential's cell as it was.", "The states at the Fermi level are averaged over about 0.1 eV.", "A label such as Sn1 counts that element's sites, in the structure's order.", "Our list of phases has no other structure of this formula, so none was compared.", "r²SCAN puts grey tin, the reference for Sn, about 0.1 eV per atom too far below white tin, the metal (against the real difference in Mehl et al., arXiv:2010.07168). So a metal's formation energy can be about 0.1 eV too high for each Sn atom, as our fit to measured intermetallics also finds, with a wide scatter. That changes its energy above the hull only where elemental Sn is a competing phase."], "values": {"formation_energy_eV_per_atom": -0.035, "energy_above_hull_meV_per_atom": 37, "cohesive_energy_eV_per_atom": 3.15, "band_gap_eV": 0.0, "states_at_fermi_level_per_eV_per_atom": 0.31, "unenhanced_sommerfeld_coefficient_mJ_per_K2_per_mol_of_atoms": 0.74, "density_g_per_cm3": 6.59, "volume_Å3_per_atom": 23.31, "magnetic_order": "none", "formation_energy_with_spin_orbit_eV_per_atom": -0.029, "band_gap_with_spin_orbit_eV": 0.0, "states_at_fermi_level_with_spin_orbit_per_eV_per_atom": 0.32, "dimensions_of_bonding": 3, "is_polar": false, "nearest_neighbours_Å": {"Sn–P": 2.77, "Sn–As": 2.84}, "neighbours": {"Sn1": "2 As at 2.84 Å and 4 P at 2.86 Å [SnAs₂P₄ octahedron]", "Sn2": "6 As (5 at 2.86 and 1 at 2.88 Å) [SnAs₆ octahedron]", "Sn3": "1 P at 2.77 Å and 5 As (4 at 2.86 and 1 at 2.92 Å) [SnPAs₅ octahedron]", "As1": "6 Sn (1 at 2.84, 4 at 2.86 and 1 at 2.88 Å)", "As2": "6 Sn (5 at 2.86 and 1 at 2.92 Å)", "P": "6 Sn (2 at 2.77 and 4 at 2.86 Å)"}, "shortest_distances_of_other_pairs_Å": {"Sn–Sn": 3.98}, "lowest_mixture_of_other_formulas": [{"formula": "SnAs", "space_group": "C2/m", "share_of_atoms": 0.8, "formation_energy_eV_per_atom": -0.077, "structure_is_by_analogy": true}, {"formula": "SnP", "space_group": "P-3", "share_of_atoms": 0.2, "formation_energy_eV_per_atom": -0.053, "structure_is_from": "our own calculations"}], "energy_above_that_mixture_meV_per_atom": 37}, "structure": {"cell": {"a": 4.042, "c": 28.532}, "sites": [["Sn", "2a", 0, 0, 0], ["Sn", "4e", 0, 0, 0.2005], ["Sn", "4e", 0, 0, 0.403], ["As", "4e", 0, 0, 0.0994], ["As", "4e", 0, 0, 0.3006], ["P", "2b", 0, 0, 0.5]], "relaxed_in": "r²SCAN", "before_relaxation": {"source": "a calculated one from the Alexandria database", "space_group": "I4/mmm", "cell": {"a": 4.07, "c": 28.879}, "sites": [["Sn", "2a", 0, 0, 0], ["Sn", "4e", 0, 0, 0.2006], ["Sn", "4e", 0, 0, 0.4033], ["As", "4e", 0, 0, 0.0994], ["As", "4e", 0, 0, 0.3008], ["P", "2b", 0, 0, 0.5]]}}, "notes_on_the_results": {"notes": ["Through its 2 As and 4 P, Sn1 shares edges with 12 Sn, and corners with 6 Sn (Sn–P/As–Sn 180°). Through its 6 As, Sn2 shares edges with 12 Sn, and corners with 6 Sn (Sn–As–Sn 179 to 180°). Through its 5 As and 1 P, Sn3 shares edges with 12 Sn, and corners with 6 Sn (Sn–P/As–Sn 177 to 180°).", "The formation energy is relative to grey Sn, black As (not its usual form) and black P (measured enthalpies usually start from red P or else from white P, which lies higher).", "No moments survive from a start with parallel spins."]}, "run_times": {"relaxation_and_ground_state": ["The learned potential PET-MAD, first guess at the structure, which DFT may not use (10 atoms): 10 s on 4 vCPUs (AMD EPYC).", "r²SCAN single point, 4 runs (10 atoms): from 8 s (144 k-points, light settings) to 16 s (400 k-points) on 4 vCPUs (AMD EPYC), summing to 45 s.", "r²SCAN relaxation (10 atoms, 243 k-points, 4 steps): 8 s on 16 vCPUs (AMD EPYC).", "r²SCAN single point with band energies (10 atoms, 200 k-points, bands at 106 k-points): 8 s on 16 vCPUs (AMD EPYC).", "r²SCAN single point with density of states (10 atoms, 81 k-points, 648-point k-mesh for the density of states): 16 s on 4 vCPUs (AMD EPYC).", "r²SCAN+SOC single point with density of states (10 atoms, 81 k-points, 648-point k-mesh for the density of states): 15 s on 16 vCPUs (AMD EPYC).", "Together these used 13 vCPU-minutes."]}}